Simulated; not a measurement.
{"formula": "Cs9GaO4", "space_group": "I4/mcm", "property": "surface energy and work function", "of": {"face": "(1 0 1)", "terminations": ["Cs, with Cs at 0.80 Å and Cs at 1.58 Å beneath it as cut", "Cs, with O at 0.63 Å and O at 1.96 Å beneath it as cut"]}, "method": {"name": "r²SCAN+rVV10 on a slab", "program": "dft"}, "notes": ["The cut isn't flat, but goes round some atoms.", "The cut breaks 9.1 Cs–Cs (4.02 to 5.28 Å) and 3.9 Cs–O (2.86 to 3.05 Å) bonds per nm², for the two new faces together.", "The slab's two sides differ, so its energy and stress are their means, and any pair of numbers is in the order of the terminations.", "The slab is bare and stoichiometric. A learned potential (PET-OMat) chose its cut and starting positions, from which r²SCAN+rVV10 relaxed it, with its middle held."], "caution": "Some of these results are doubtful; see the notes after them.", "structure": {"cell": {"a": 15.522, "c": 12.387}, "sites": [["Cs", "4c", 0, 0, 0], ["Cs", "8h", 0.0805, 0.5805, 0], ["Cs", "8h", 0.3371, 0.8371, 0], ["Cs", "16j", 0.2756, 0, 0.25], ["Ga", "4b", 0, 0.5, 0.25], ["O", "16l", 0.0689, 0.5689, 0.3406]], "relaxed_in": "r²SCAN+rVV10", "starting_structure": "a calculated one from the Open Quantum Materials Database", "slab": {"atoms": 56, "thickness_A": 19.4, "surface_cell": {"a": 12.6, "b": 12.6, "gamma": 104.0}}}, "values": {"mean_surface_energy_J_per_m2": null, "work_function_eV": null}, "ground_state": {"method": "r²SCAN+rVV10", "program": "dft", "energy_above_hull_meV_per_atom": 0, "magnetic_order": "ferromagnetic", "kind_of_order_is_decided_in_this_method": false}, "notes_on_the_results": {"notes": ["The slab, or the cell that it's set against, may not have kept the crystal's state of spins and orbitals. More than 3.5 Å below the face, neighbouring atoms move 0.8 Å against each other as the slab relaxes, so it may no longer be a piece of this crystal. So its figures are unreliable, and none is given as a value.", "The remaining notes are on the crystal's structure and ground state.", "The magnetic order is undecided, since a rougher run with opposed spins, which are slight within the atomic spheres, ended near or below parallel spins and wasn't followed up. DFT often gives a metal weak moments that the real one lacks, so this one's may not be real."], "on_the_method": {"known_error": "None applies, since it gives no value."}}, "run_times": {"this_property": ["The learned potential PET-OMat, first guess at the structure, which DFT may not use (28 atoms): 9 s on 4 vCPUs (Intel Xeon).", "The learned potential PET-OMat, screening and relaxations of candidate slabs, 4 runs: from 75 s (at most 96 atoms, 1 face) to 6.6 min (at most 96 atoms, 12 faces) on 16 vCPUs (AMD EPYC), summing to 15 min.", "r²SCAN+rVV10 relaxation in a fixed cell, 5 runs (9 k-points, spin-polarised, cell with vacuum): from 2.4 min (28 atoms, 5 steps) to 23 min (56 atoms, 7 steps) on 16 vCPUs (AMD EPYC), summing to 64 min.", "r²SCAN+rVV10 single point, 6 runs (spin-polarised): from 2.8 min (28 atoms, 25 k-points, cell with vacuum) to 16 min (28 atoms, 180 k-points) on 16 vCPUs (AMD EPYC), summing to 46 min.", "r²SCAN+rVV10 single point, 2 runs (56 atoms, 25 k-points, spin-polarised, cell with vacuum): 10 to 18 min each on 32 vCPUs (AMD EPYC).", "Together these used 48 vCPU-hours.", "These runs were for 5 cuts of its faces together."]}}